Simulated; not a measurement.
{"formula": "U2Co3Si", "space_group": "P6_3/mmc", "property": "plasma frequency and Fermi velocity", "method": {"name": "r²SCAN", "program": "The DFT code and BoltzTraP2 26.3.1", "known_error": "In our tests on 28 metals, its plasma frequencies missed the measured ones by 13% in the median and were mostly too high, most of all in the magnets Fe and FeSn, at 1.7 and 2.6 times the measured."}, "notes": ["BoltzTraP2 interpolated the bands from 650 irreducible k-points. The sums over the Fermi surface are at 300 K, without spin–orbit coupling. The plasma frequency is Drude's, unscreened. All electrons are taken to have one mean free path λ, which isn't calculated. Correlations that make electrons heavier are left out.", "In reality an actinide's 5f bands are much changed by spin–orbit coupling and by correlation, which are left out, so these figures are only a rough guide wherever those bands reach the Fermi level.", "These are the figures of the magnetic order that is given, and can change much with that order.", "The remaining notes are on the crystal's structure and ground state.", "A partly filled 5f shell has several states in r²SCAN, and a calculation can end in one that is up to 0.1 eV per atom above the lowest, with another gap and another ranking of the magnetic orders. In our tests, r²SCAN's volumes for metals with moments on uranium ran from 4% too small to 7% too large.", "DFT can miss strong correlation in the 5f bands of uranium, so the real states at the Fermi level may be quite different.", "r²SCAN can give a metal moments that are too large, or that the real one lacks, and can choose the wrong order."], "caution": "The crystal's structure or ground state is in some doubt; see the notes after the results.", "structure": {"cell": {"a": 5.134, "c": 7.396}, "sites": [["U", "4f", "1/3", "2/3", 0.0737], ["Co", "6h", 0.8323, 0.6646, 0.25], ["Si", "2a", 0, 0, 0]], "relaxed_in": "r²SCAN", "starting_structure": "a calculated one from the Materials Project"}, "values": {"plasma_frequency_eV": 2.92, "rms_fermi_velocity_1e5_m_per_s": 2.41, "resistivity_times_mean_free_path_1e-16_ohm_m2": 16.3, "lowest_plasma_frequency_eV": 2.25, "highest_plasma_frequency_eV": 3.94, "resistivity_times_mean_free_path_along_best_axis_1e-16_ohm_m2": 10.9, "resistivity_times_mean_free_path_along_worst_axis_1e-16_ohm_m2": 21.8}, "ground_state": {"method": "r²SCAN", "program": "dft", "energy_above_hull_meV_per_atom": 0, "magnetic_order": "antiferromagnetic"}, "notes_on_the_results": {"notes": ["The plasma frequency is 2.25 eV in the ab plane and 3.94 along c, with a root mean square of 2.92. On their own k-mesh, these sums have 0.79 states per eV and atom at the Fermi level.", "The resistivity times λ is 21.8 × 10⁻¹⁶ Ω m² in the ab plane and 10.9 along c, with a harmonic mean of 16.3.", "The remaining notes are on the crystal's structure and ground state.", "The ground state's moments on uranium are the spins alone, without the orbital moments that spin–orbit coupling brings. The real moments on uranium, and their order, may be quite different, and in many such metals they vanish.", "Against the structure on which the magnetic orders were first compared, the lowest one's relaxation strains the crystal by up to 1.0% and shifts atoms by up to 0.07 Å."]}, "run_times": {"this_property": ["r²SCAN single point with band energies, 8 runs (12 atoms, 700 k-points, spin-polarised): from 1.7 min (bands at 105 k-points) to 3.0 min (bands at 325 k-points) on 16 vCPUs (AMD EPYC), summing to 19 min.", "BoltzTraP2, band interpolation and Boltzmann transport, 4 runs (12 atoms): from 4 s (14 bands, 48 irreducible k-points) to 9 s (16 bands, 650 irreducible k-points) on 4 vCPUs (AMD EPYC), summing to 26 s.", "Together these used 5.2 vCPU-hours."]}}